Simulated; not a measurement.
{"formula": "Bi2S3", "space_group": "R-3c", "property": "effective masses", "method": {"name": "r²SCAN+rVV10 without spin–orbit coupling or phonons, as the bare bands' conductivity masses, averaged over each edge's carriers at 300 K", "program": "The DFT code and BoltzTraP2 26.3.1"}, "notes": ["A carrier's mass is the harmonic mean over directions.", "The distance to the next band is the least at one k-point, among the states within 0.1 eV of the edge.", "Spin–orbit coupling on its heavy atoms can change the masses markedly.", "Coordinates of k are in the reciprocal axes of the conventional cell.", "The remaining notes are on the crystal's structure and ground state.", "Without spin–orbit coupling, the gap in r²SCAN+rVV10 of a compound of Pb, Bi or Po can be far wider than the real one, as it is in PbTe and Bi₂Te₃.", "With spin–orbit coupling a gap in r²SCAN+rVV10 is usually too narrow, so it needn't be nearer the real one than the gap without."], "caution": "Some of these results are doubtful; see the notes after them.", "structure": {"cell": {"a": 7.13, "c": 18.655}, "sites": [["Bi", "12c", 0, 0, 0.1493], ["S", "18e", 0.2929, 0, 0.25]], "relaxed_in": "r²SCAN+rVV10", "starting_structure": "a calculated one from the Open Quantum Materials Database"}, "values": {"electron_mass_mₑ": 0.32, "electron_masses_by_direction_mₑ": {"in the ab plane": 0.31, "along c": 0.33}, "electron_density_of_states_mass_mₑ": 1.3, "effective_density_of_conduction_states_at_300_K_per_cm3": 3.9e+19, "conduction_bottom_at": "near k = (0.23, 0.23, 0)", "distance_to_the_next_conduction_band_eV": 0.51, "hole_mass_mₑ": 0.35, "hole_masses_by_direction_mₑ": {"in the ab plane": 0.27, "along c": 0.78}, "hole_density_of_states_mass_mₑ": 0.6, "effective_density_of_valence_states_at_300_K_per_cm3": 1.2e+19, "valence_top_at": "near k = (0, 0, 0.51)", "distance_to_the_next_valence_band_eV": 0.24}, "measured": ["Measured on Bi2S3 (Pnma): electron mass 0.76 m_e (polycrystal, 3.4e+19 carriers per cm³, 295 K)."], "ground_state": {"method": "r²SCAN+rVV10", "program": "dft", "energy_above_hull_meV_per_atom": 62, "magnetic_order": "none"}, "notes_on_the_results": {"notes": ["The remaining notes are on the crystal's structure and ground state.", "The crystal lies 62 meV per atom above another structure of this formula, a measured one (COD 9003474) in space group Pnma."], "on_the_method": {"known_error": "Spin–orbit coupling takes much of this crystal's gap, so these masses can be far off, which our tests don't cover."}}, "run_times": {"this_property": ["r²SCAN+rVV10 single point with band energies, 2 runs (10 atoms, 50 k-points): 7 s (bands at 1 k-point) and 11 s (bands at 32 k-points) on 4 vCPUs (AMD EPYC).", "r²SCAN+rVV10 single point with band energies, 5 runs (10 atoms, 50 k-points): from 12 s (bands at 262 k-points) to 15 s (bands at 320 k-points) on 16 vCPUs (AMD EPYC), summing to 68 s.", "BoltzTraP2, band interpolation and Boltzmann transport (10 atoms, 5 bands, 700 irreducible k-points): 17 s on 4 vCPUs (AMD EPYC).", "Together these used 20 vCPU-minutes."]}}